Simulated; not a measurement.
{"formula": "KCoIrCl6", "space_group": "C2", "property": "magnetic ordering temperature, exchange couplings and magnons", "method": {"name": "r²SCAN+U+rVV10 (U = 2.3 eV on Co) fit to collinear orders' energies, with a classical Monte Carlo", "program": "The DFT code and UppASD 6.0.2", "known_error": "On oxides and fluorides with a U it was mostly too low, and came within a quarter of the measured ordering temperature for 7 of 9 in our first test but only 1 of 11 in a second, where it gave 0.1 to 2 times the measured one, and it was far too high for a ferromagnetic iodide."}, "notes": ["These values belong to the calculated collinear order, which may well not be the real one, and another order would have others.", "The couplings are from the energies of collinear orders, with the relaxed crystal held. 20 runs were made, in cells of up to 36 atoms. The k-meshes have 12 to 24 points.", "The model leaves out anisotropy, which can hold a collinear order against a small gain.", "The Curie–Weiss temperature is much rougher than an ordering temperature, and can have the wrong sign where couplings compete.", "A coupling's neighbours are the number of such pairs that an atom of its first site has, on average.", "With the same couplings, quantum spins S would have mean-field and Curie–Weiss temperatures (S + 1)/S times as large as these classical ones.", "With a U the couplings and magnons may still be too strong. Classical spins order too low, which can hide that in the temperature.", "The values leave out spin–orbit coupling.", "The remaining notes are on the crystal's structure and ground state.", "The crystal's structure is within 0.1 Å of space group P312.", "In our tests on five chlorides and bromides, the gap in r²SCAN with a U was up to 1.5 eV too narrow.", "With spin–orbit coupling a gap in r²SCAN+U+rVV10 is usually too narrow, so it needn't be nearer the real one than the gap without.", "r²SCAN+U+rVV10 can choose the wrong magnetic order, or give one to a crystal that really has none.", "With a U, an order of the d orbitals can distort a crystal far more than it really does."], "caution": "Some of these results are doubtful; see the notes after them.", "values": {"curie_temperature_K": null, "mean_field_temperature_K": null, "curie_weiss_temperature_K": -0.67, "model_keeps_the_order": false, "magnon_bandwidth_meV": null, "mean_spins_with_what_they_induce_μB": {"Co": 3.0}, "chief_couplings": [{"pair": "Co–Co", "distance_Å": 6.17, "neighbours": 2, "J_meV": -0.04}, {"pair": "Co–Co", "distance_Å": 6.21, "neighbours": 4, "J_meV": -0.01}, {"pair": "Co–Co", "distance_Å": 6.9, "neighbours": 2, "J_meV": 0.0}, {"pair": "Co–Co", "distance_Å": 9.27, "neighbours": 2, "J_meV": -0.01}, {"pair": "Co–Co", "distance_Å": 9.27, "neighbours": 10, "J_meV": 0.0}]}, "structure": {"cell": {"a": 6.174, "b": 10.765, "c": 6.897, "beta": 90.06}, "sites": [["K", "2a", 0, 0, 0], ["Co", "2b", 0, 0.6669, 0.5], ["Ir", "2b", 0, 0.3339, 0.5], ["Cl", "4c", 0.1347, 0.4945, 0.6967], ["Cl", "4c", 0.1709, 0.1839, 0.6958], ["Cl", "4c", 0.1879, 0.8228, 0.6944]], "relaxed_in": "r²SCAN+U+rVV10 (U = 2.3 eV on Co)", "starting_structure": "a calculated one from the Alexandria database"}, "ground_state": {"method": "r²SCAN+U+rVV10", "program": "dft", "energy_above_hull_meV_per_atom": 25, "magnetic_order": "ferromagnetic", "kind_of_order_is_decided_in_this_method": false}, "notes_on_the_results": {"notes": ["They are fitted to E = −Σ J e·e over pairs of unit vectors, so a positive J favours parallel spins. There are 7 couplings, out to 9.3 Å, which take in those of longer bonds. The fit misses the energies by 0.00 meV per spin, where those energies span 0.14 meV per spin. One of the orders lies 0.14 meV per spin below the calculated order.", "All of one atom's couplings add up to: Co −0.18 meV.", "Cooled in UppASD, the model ends in a spiral with a period of about 11 Å, 0.14 meV per spin below this order. In that state the Co–Co pairs at 6.17 Å that are parallel in this order have a mean cosine of −0.94, and the Co–Co pairs at 6.21 Å that are parallel in this order have a mean cosine of −0.17.", "In a classical Monte Carlo (UppASD) the cooled state orders at 0.21 K, against 0.41 K in mean field. Since that state isn't the collinear order that was calculated, neither of its temperatures is given as a value.", "The remaining notes are on the crystal's structure and ground state.", "The crystal's relaxation began in space group P312 with 9 atoms in the primitive cell, and didn't keep that symmetry.", "The magnetic order is undecided, since the lowest states are too close to rank with confidence."]}, "run_times": {"this_property": ["r²SCAN+U+rVV10 single point, 20 runs (spin-polarised): from 13 s (18 atoms, 24 k-points) to 65 s (36 atoms, 12 k-points) on 16 vCPUs, summing to 10 min.", "UppASD, classical Heisenberg Monte Carlo temperature scan with the model's ground state (1 spin and 10 couplings per cell, supercells of some thousands of spins): 24 s on 16 vCPUs (AMD EPYC).", "Together these used 2.9 vCPU-hours."]}}